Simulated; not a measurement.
{"formula": "Mg17AgAl11", "space_group": "Cm", "property": "plasma frequency and Fermi velocity", "method": {"name": "r²SCAN", "program": "The DFT code and BoltzTraP2 26.3.1", "known_error": "In our tests on 28 metals, its plasma frequencies missed the measured ones by 13% in the median and were mostly too high, most of all in the magnets Fe and FeSn, at 1.7 and 2.6 times the measured."}, "notes": ["BoltzTraP2 interpolated the bands from 2112 irreducible k-points. The sums over the Fermi surface are at 300 K, without spin–orbit coupling. The plasma frequency is Drude's, unscreened. All electrons are taken to have one mean free path λ, which isn't calculated. Correlations that make electrons heavier are left out."], "values": {"plasma_frequency_eV": 4.02, "rms_fermi_velocity_1e5_m_per_s": 6.23, "resistivity_times_mean_free_path_1e-16_ohm_m2": 20.5, "lowest_plasma_frequency_eV": 3.96, "highest_plasma_frequency_eV": 4.12, "resistivity_times_mean_free_path_along_best_axis_1e-16_ohm_m2": 19.6, "resistivity_times_mean_free_path_along_worst_axis_1e-16_ohm_m2": 21.2}, "structure": {"cell": {"a": 10.454, "b": 14.746, "c": 9.041, "beta": 125.25}, "sites": [["Mg", "2a", 0, 0, 0], ["Mg", "2a", 0.0017, 0, 0.6548], ["Mg", "2a", 0.3197, 0, 0.7159], ["Mg", "2a", 0.346, 0, 0.346], ["Mg", "2a", 0.6054, 0, 0.2909], ["Mg", "4b", 0.0156, 0.3017, 0.3173], ["Mg", "4b", 0.0433, 0.3584, 0.0014], ["Mg", "4b", 0.2011, 0.1993, 0.6855], ["Mg", "4b", 0.3283, 0.3285, 0.0011], ["Mg", "4b", 0.3428, 0.3415, 0.4005], ["Mg", "4b", 0.4479, 0.1563, 0.6067], ["Ag", "2a", 0.6338, 0, 0.8241], ["Al", "2a", 0.814, 0, 0.1817], ["Al", "4b", 0.0929, 0.0924, 0.3676], ["Al", "4b", 0.1839, 0.1825, 0.1862], ["Al", "4b", 0.2274, 0.4084, 0.6368], ["Al", "4b", 0.2773, 0.0903, 0.0014], ["Al", "4b", 0.4984, 0.3172, 0.8147]], "relaxed_in": "r²SCAN", "starting_structure": "a calculated one from the Materials Project"}, "ground_state": {"method": "r²SCAN", "program": "dft", "energy_above_hull_meV_per_atom": 1, "magnetic_order": "none"}, "notes_on_the_results": {"notes": ["The plasma frequency is 4.12 eV at 11° from c, 3.97 at 11° from the normal to the bc plane and 3.96 along b, with a root mean square of 4.02. On their own k-mesh, these sums have 0.31 states per eV and atom at the Fermi level.", "The resistivity times λ is 19.6 × 10⁻¹⁶ Ω m² at 17° from c, 20.7 at 17° from the normal to the bc plane and 21.2 along b, with a harmonic mean of 20.5."]}, "run_times": {"this_property": ["r²SCAN single point with band energies, 10 runs (29 atoms, 90 k-points): from 32 s (bands at 39 k-points) to 5.3 min (bands at 755 k-points) on 16 vCPUs (AMD EPYC), summing to 26 min.", "BoltzTraP2, band interpolation and Boltzmann transport, 5 runs (29 atoms): from 5 s (11 bands, 282 irreducible k-points) to 26 s (11 bands, 2,112 irreducible k-points) on 4 vCPUs (AMD EPYC), summing to 53 s.", "Together these used 7.0 vCPU-hours."]}}